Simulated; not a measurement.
{"formula": "Tl3VS4", "space_group": "I-43m", "property": "an insulator's quasiparticle gap, as photoemission measures it", "method": {"name": "a repeat of G₀W₀, starting from the crystal as relaxed in r²SCAN+rVV10", "program": "VASP 6.6.1", "settings": {"start": "r²SCAN"}, "as_run": ["G₀W₀ was repeated only on a coarser k-mesh and with the smaller bases, with no estimate of the repeat's own error. The corrections for finer meshes and for the largest basis are our DFT code's in both results, and are unchecked."], "by_quantity": ["band gap, least direct gap: G₀W₀ from r²SCAN"], "the_first_calculation_in_general": "One step of many-body perturbation theory corrects a starting functional's band edges for screened exchange and correlation. Excitons, phonons and spin–orbit coupling, which usually lower absorption edges, are left out. Started from r²SCAN it averaged 0.1 eV above 24 simple solids' measured gaps, and started from HSE06 0.3, scattering by 0.2. From r²SCAN, shallow filled d levels left gaps too narrow, by 1.4 eV in CuCl and 0.5 in ZnO, probably partly because our basis is incomplete. Our DFT code calculates the quasiparticle levels. Our own scripts extrapolate them in plane waves and k-points, interpolate the corrections onto the crystal's denser bands, and for heavy atoms may estimate spin–orbit coupling from its effect in r²SCAN."}, "notes": ["VASP repeated G₀W₀ from r²SCAN on the ground state's structure, with its own PAW files, on 16 k-points. VASP also repeated the runs that extrapolate the basis, up to a cutoff of 165 eV in the screening, on a coarse mesh. The corrections for finer meshes and higher cutoffs are our DFT code's."], "caution": "Some of these results are doubtful; see the notes after them.", "structure": {"cell": {"a": 7.503}, "sites": [["Tl", "6b", 0, 0.5, 0.5], ["V", "2a", 0, 0, 0], ["S", "8c", 0.1657, 0.1657, 0.1657]], "relaxed_in": "r²SCAN+rVV10", "starting_structure": "a measured one from the Crystallography Open Database"}, "values": {"band_gap_by_G₀W₀_from_r²SCAN_in_eV": 2.91, "least_direct_gap_by_G₀W₀_from_r²SCAN_in_eV": 2.91, "excess_of_the_least_direct_gap_over_the_band_gap_by_G₀W₀_from_r²SCAN_in_eV": 0}, "notes_on_the_results": {"notes": ["Band gap by G₀W₀: 2.91 eV with VASP's runs in place of those of our DFT code, against 2.90 from our DFT code alone.", "G₀W₀ was repeated only on a coarser k-mesh and with the smaller bases, with no estimate of the repeat's own error. The corrections for finer meshes and for the largest basis are our DFT code's in both results, and are unchecked."]}, "run_times": {"this_calculation": ["VASP, G₀W₀@r²SCAN quasiparticle energies with their ground state, 4 runs (8 atoms): from 2.0 min (2 k-points, 528 bands, 100 eV screening cutoff) to 11 min (16 k-points, 528 bands, 100 eV screening cutoff) on 16 vCPUs, summing to 20 min."]}}